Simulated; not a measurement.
{"material": "amorphous SiO₂/largely crystalline HfO₂ with an oxide layer of Nd, at 3.6×10¹⁴ cations/cm²", "family": "thinner and thicker dipole layers between amorphous silica and largely crystalline hafnia", "design": {"dopant": "Nd", "codopant": null, "share": 50, "cations": 4}, "added_cations_1e14_per_cm2": {"Nd": 3.63}, "method": "Learned potentials made this structure. NEP89 quenched the two films, and PET-MAD relaxed them, and then, with every mass set to 25 u, melted the middle of the stack at 5000 K, held it at 3200 K for 4.5 ps, cooled it to 1400 K in 9 ps and then to 100 K, and relaxed it. r²SCAN in our DFT code at 500 eV (PAW, Γ point, dipole correction) then relaxed it for up to 12 steps, towards 0.12 eV/Å. Atoms tagged 0 stayed where the potentials put them, and those tagged 2 moved as one body. The undoped stacks' and crystalline oxides' values were calculated beforehand in our DFT code, with the same PAW files. A threshold shift is the vacuum step of a blank, which is the same stack with a layer of HfO₂, less this stack's. The learned potential is poor for open 4f shells, so it melted La in place of Nd, and only the DFT relaxation tells the two apart. There Nd is trivalent, with its 4f electrons held in the core, so their levels are left out of the gap. The blank's layer has as many cations as this one. What HSE06 adds to the blank is taken from a blank with eight. No cell was tested for whether bonds still join the silica to the hafnia.", "check_against_measurements": "At this dose the method failed its check. With La, Al and Y, mean shifts from the blank were 0.165 V off, where predicting no shift gives 0.166, though the three came out in the measured order. From the stack with no layer, which wasn't the check's zero, they were 0.05 V off. The measured values were interpolated or scaled from other doses, and the other elements and quantities are unchecked at this one. No measured shift was compared for Nd.", "limits": "There is no silicon channel, gate metal or fixed charge, and the layer was put at the interface by hand. The potentials have no explicit long-range electrostatics. PET-MAD's energies favour large dipoles more than r²SCAN's do, so it probably exaggerates differences between layers. The slab's free faces can set its gap. The melt's height is fixed by an assumed volume for each oxide, which the added thickness mostly repeats.", "note": "This is one small glass. Its step scatters from glass to glass by 0.6 to 1.2 V, depending on the layer, so only the mean of many is a prediction. A state's shares are as our DFT code divides it among the atoms, and another division would give other shares.", "caution": "Some of these results are doubtful; see the notes after them.", "zero_of_the_shifts": "The blank only adds HfO₂ to HfO₂, which should shift nothing, yet its vacuum step lies 0.21 ± 0.05 V from that of the stack with no layer, for an unknown cause. So the zero of these shifts is unsure by about that much, and those from the blank were mostly more negative than the measured ones.", "threshold_shift_of_all_cells_V": {"mean": -0.3, "standard_error": 0.073, "cells": 127, "mean_from_the_stack_with_no_layer": -0.086}, "r2SCAN": {"vacuum_step_hafnia_less_silica_eV": -1.428, "slab_gap_eV": 3.777, "highest_filled_state_shares": {"O": 0.95, "Si": 0.0, "Hf": 0.03, "Nd": 0.02}, "lowest_empty_state_shares": {"O": 0.46, "Si": 0.0, "Hf": 0.52, "Nd": 0.02}, "threshold_shift_V": 0.057, "largest_force_left_eV_per_angstrom": 0.199, "dopants": {"Nd": {"effective_coordination_number": 5.57, "oxygen_bond_angstrom": 2.393, "share_of_its_oxygens_on_Si": 0.33, "share_of_its_oxygens_on_Hf": 0.9}}, "Si_O_Si_bridges": 42, "oxygens_on_one_Si": 12, "O_O_bonds": 0}, "structure_from_the_learned_potentials": {"cell_angstrom": [10.5, 10.5, 28.0], "elements": "O O O O O O O O O Si O O Si Si O Si Si Si O O O O O O O Si O O O O O Si O O O O O O O O O O Si Si Si O Si O O O Si O O O Si Si O O Si Si Si O Si O Si Si O O Si O Si Si O Hf O O O O O O O Hf Hf O O O Hf Hf O Hf O O O Hf Hf O Hf O O O Hf O O O O O O Hf O O O O Hf O O Hf O Hf Hf O O O O Hf O Hf O O O O O Hf O Hf Hf O Hf Hf O Hf O Hf O O Nd O O Nd Nd O O O O Nd", "tags": "1001000100101011101011011101100011011110001100100000001011101111101100002221211212211121211222111111121212112122211111221221121112222212212221221111111111", "positions_angstrom": [[2.628, 2.575, 10.375], [7.977, 2.748, 6.9], [0.426, 9.484, 7.483], [3.503, 0.14, 12.488], [2.584, 2.646, 5.773], [4.185, 0.449, 6.234], [9.515, 9.741, 5.296], [1.505, 5.751, 9.852], [2.039, 4.202, 7.799], [7.746, 1.691, 8.096], [10.086, 8.898, 12.229], [6.371, 1.012, 7.639], [2.715, 1.199, 9.493], [0.568, 9.525, 5.856], [5.279, 10.198, 14.722], [5.326, 5.128, 9.714], [1.227, 5.267, 11.375], [9.56, 9.828, 8.27], [6.434, 10.256, 10.3], [1.297, 8.131, 5.359], [8.409, 6.048, 10.257], [4.297, 0.867, 9.482], [8.597, 4.931, 5.659], [7.708, 8.214, 11.451], [7.534, 2.033, 9.704], [0.751, 7.988, 12.856], [0.085, 3.268, 6.271], [5.761, 4.98, 14.889], [5.838, 6.428, 10.578], [8.351, 9.051, 7.515], [9.152, 0.88, 8.1], [5.559, 10.349, 6.892], [3.829, 2.763, 12.924], [8.05, 3.836, 13.978], [2.138, 6.81, 7.535], [1.982, 10.495, 10.331], [9.578, 9.245, 9.748], [6.567, 1.615, 12.34], [0.11, 4.142, 11.665], [9.245, 4.48, 8.243], [2.243, 1.184, 7.925], [7.773, 6.522, 7.61], [7.286, 6.669, 11.278], [2.903, 9.641, 11.411], [9.147, 3.828, 6.734], [1.614, 5.299, 5.476], [0.414, 1.696, 15.155], [8.038, 7.598, 5.273], [1.598, 0.23, 5.523], [6.657, 4.666, 8.87], [1.607, 3.85, 6.281], [4.051, 5.562, 8.793], [10.165, 6.702, 6.639], [6.602, 9.758, 5.752], [7.159, 1.056, 10.974], [1.216, 6.734, 6.2], [2.022, 1.34, 15.001], [7.26, 5.963, 12.72], [5.026, 9.92, 9.614], [2.69, 1.112, 6.356], [7.181, 5.181, 14.146], [0.665, 6.453, 12.342], [8.934, 9.25, 11.211], [4.096, 8.957, 10.524], [3.531, 3.411, 11.471], [8.066, 5.465, 8.79], [4.879, 3.924, 10.71], [8.505, 0.271, 11.612], [8.619, 6.443, 6.237], [5.19, 9.317, 8.124], [2.451, 5.576, 8.547], [8.099, 9.102, 5.903], [5.664, 3.979, 20.909], [4.195, 7.48, 22.297], [2.899, 2.233, 22.672], [4.257, 1.85, 18.442], [5.341, 9.229, 22.722], [9.319, 1.879, 18.514], [9.953, 5.682, 14.957], [8.194, 3.981, 20.719], [6.864, 2.235, 19.098], [6.781, 5.729, 21.2], [1.53, 2.232, 21.197], [1.666, 2.297, 19.142], [9.767, 5.198, 18.107], [10.332, 7.489, 17.135], [1.532, 9.231, 21.194], [8.504, 3.743, 18.617], [0.093, 2.229, 22.723], [4.239, 10.467, 19.02], [7.655, 6.293, 15.275], [2.9, 9.234, 22.669], [2.898, 5.735, 22.671], [4.195, 0.479, 22.299], [6.428, 5.846, 16.93], [2.027, 5.534, 18.96], [2.994, 3.757, 18.588], [4.832, 4.442, 17.63], [4.83, 2.354, 15.475], [2.221, 6.19, 16.09], [8.948, 7.274, 18.608], [2.945, 7.481, 20.712], [9.242, 9.392, 18.71], [5.34, 5.729, 22.722], [4.233, 9.689, 17.251], [8.149, 5.732, 22.676], [10.409, 3.003, 16.046], [5.745, 2.568, 17.193], [0.414, 3.982, 20.91], [6.263, 9.621, 19.066], [0.416, 7.482, 20.909], [0.093, 9.231, 22.722], [9.446, 7.481, 22.302], [5.117, 7.313, 16.616], [6.836, 0.665, 16.853], [3.852, 1.09, 14.155], [2.267, 3.685, 16.816], [10.093, 4.029, 13.587], [4.194, 3.979, 22.3], [8.195, 0.481, 20.718], [1.37, 4.19, 14.352], [8.151, 2.233, 22.677], [8.196, 7.48, 20.718], [6.021, 9.208, 16.235], [7.349, 3.829, 16.985], [6.782, 2.231, 21.202], [7.616, 7.664, 17.27], [10.198, 0.431, 15.888], [7.861, 9.146, 15.077], [2.944, 0.481, 20.713], [5.667, 0.481, 20.91], [9.447, 0.48, 22.301], [0.416, 0.481, 20.906], [1.53, 5.733, 21.196], [9.293, 7.638, 15.442], [5.341, 2.23, 22.727], [6.783, 9.231, 21.199], [7.904, 0.384, 18.591], [5.669, 7.48, 20.909], [9.445, 3.98, 22.304], [8.15, 9.233, 22.675], [0.652, 4.953, 16.422], [2.942, 3.981, 20.715], [0.092, 5.731, 22.724], [7.889, 0.882, 14.137], [10.108, 1.956, 13.736], [0.434, 8.136, 14.413], [0.69, 0.517, 18.0], [3.496, 4.486, 14.873], [2.147, 8.492, 12.235], [2.23, 9.454, 19.006], [7.279, 5.7, 18.941], [2.709, 4.775, 11.878], [2.895, 7.423, 17.785]]}, "structure_after_r2SCAN": {"cell_angstrom": [10.5, 10.5, 28.0], "elements": "O O O O O O O O O Si O O Si Si O Si Si Si O O O O O O O Si O O O O O Si O O O O O O O O O O Si Si Si O Si O O O Si O O O Si Si O O Si Si Si O Si O Si Si O O Si O Si Si O Hf O O O O O O O Hf Hf O O O Hf Hf O Hf O O O Hf Hf O Hf O O O Hf O O O O O O Hf O O O O Hf O O Hf O Hf Hf O O O O Hf O Hf O O O O O Hf O Hf Hf O Hf Hf O Hf O Hf O O Nd O O Nd Nd O O O O Nd", "tags": "1001000100101011101011011101100011011110001100100000001011101111101100002221211212211121211222111111121212112122211111221221121112222212212221221111111111", "positions_angstrom": [[2.734, 2.716, 10.3], [7.977, 2.748, 6.9], [0.426, 9.484, 7.483], [3.372, 0.012, 12.82], [2.584, 2.646, 5.773], [4.185, 0.449, 6.234], [9.515, 9.741, 5.296], [1.563, 5.759, 9.881], [2.039, 4.202, 7.799], [7.746, 1.691, 8.096], [9.917, 8.572, 12.212], [6.371, 1.012, 7.639], [2.785, 1.309, 9.464], [0.568, 9.525, 5.856], [5.746, 10.494, 14.488], [5.335, 5.154, 9.679], [1.399, 5.247, 11.396], [9.56, 9.828, 8.27], [6.532, 10.392, 10.204], [1.297, 8.131, 5.359], [8.368, 6.094, 10.251], [4.364, 0.971, 9.41], [8.597, 4.931, 5.659], [7.565, 8.314, 11.324], [7.627, 2.133, 9.67], [0.85, 7.998, 12.7], [0.085, 3.268, 6.271], [6.157, 5.122, 15.002], [5.771, 6.559, 10.388], [8.351, 9.051, 7.515], [9.152, 0.88, 8.1], [5.559, 10.349, 6.892], [3.909, 2.674, 12.881], [8.319, 4.169, 13.729], [2.138, 6.81, 7.535], [2.093, 10.699, 10.425], [9.614, 9.249, 9.752], [6.717, 1.812, 12.236], [0.344, 4.08, 11.7], [9.245, 4.48, 8.243], [2.243, 1.184, 7.925], [7.773, 6.522, 7.61], [7.174, 6.769, 11.158], [2.956, 9.764, 11.469], [9.147, 3.828, 6.734], [1.614, 5.299, 5.476], [0.542, 1.989, 15.469], [8.038, 7.598, 5.273], [1.598, 0.23, 5.523], [6.657, 4.666, 8.87], [1.607, 3.85, 6.281], [4.051, 5.562, 8.793], [10.165, 6.702, 6.639], [6.602, 9.758, 5.752], [7.278, 1.148, 10.921], [1.216, 6.734, 6.2], [2.114, 1.426, 15.406], [6.941, 6.056, 12.572], [5.098, 10.029, 9.589], [2.69, 1.112, 6.356], [7.382, 5.442, 13.997], [0.817, 6.389, 12.414], [8.896, 9.219, 11.182], [4.234, 9.179, 10.641], [3.66, 3.418, 11.457], [8.066, 5.465, 8.79], [5.01, 3.962, 10.737], [8.58, 0.272, 11.597], [8.619, 6.443, 6.237], [5.19, 9.317, 8.124], [2.451, 5.576, 8.547], [8.099, 9.102, 5.903], [6.602, 4.109, 20.544], [5.132, 7.609, 21.931], [3.836, 2.362, 22.306], [5.155, 2.177, 18.206], [6.278, 9.359, 22.357], [10.258, 2.034, 18.505], [10.287, 5.907, 14.943], [9.131, 4.11, 20.354], [7.775, 2.426, 18.647], [7.718, 5.859, 20.835], [2.467, 2.362, 20.831], [2.612, 2.357, 18.782], [10.621, 5.475, 18.068], [11.128, 7.607, 16.81], [2.469, 9.361, 20.829], [9.448, 3.853, 18.173], [1.03, 2.359, 22.358], [5.036, 10.787, 18.621], [7.972, 6.675, 14.89], [3.837, 9.364, 22.304], [3.835, 5.865, 22.305], [5.132, 0.609, 21.934], [7.084, 6.094, 16.817], [2.841, 5.762, 18.658], [3.772, 3.975, 18.252], [5.563, 4.746, 17.531], [5.129, 2.561, 15.344], [2.955, 6.476, 15.717], [9.818, 7.42, 18.367], [3.882, 7.611, 20.347], [10.0, 9.538, 18.415], [6.276, 5.858, 22.356], [4.625, 10.176, 16.82], [9.086, 5.862, 22.31], [10.721, 3.388, 16.314], [6.48, 2.915, 16.846], [1.352, 4.111, 20.545], [6.932, 9.969, 18.297], [1.353, 7.611, 20.544], [1.03, 9.361, 22.357], [10.382, 7.61, 21.937], [5.807, 7.687, 16.67], [7.453, 1.12, 16.351], [4.058, 1.121, 14.319], [2.874, 4.023, 16.553], [10.364, 4.24, 13.629], [5.13, 4.108, 21.935], [9.132, 0.61, 20.352], [1.66, 4.363, 14.369], [9.088, 2.362, 22.311], [9.133, 7.609, 20.352], [6.562, 9.538, 16.093], [8.076, 4.17, 16.676], [7.719, 2.361, 20.836], [8.452, 7.754, 17.021], [10.216, 0.801, 16.273], [8.28, 9.422, 14.943], [3.881, 0.611, 20.348], [6.604, 0.611, 20.544], [10.384, 0.609, 21.935], [1.353, 0.61, 20.54], [2.467, 5.862, 20.831], [9.704, 7.855, 15.279], [6.278, 2.36, 22.361], [7.72, 9.36, 20.834], [8.87, 0.673, 17.986], [6.606, 7.61, 20.543], [10.382, 4.11, 21.938], [9.087, 9.363, 22.309], [1.308, 5.419, 16.244], [3.879, 4.111, 20.35], [1.029, 5.861, 22.359], [8.041, 1.086, 13.955], [10.273, 2.19, 14.035], [0.831, 8.43, 14.231], [1.541, 0.586, 17.85], [3.914, 4.587, 14.576], [2.07, 8.478, 11.8], [2.938, 9.513, 18.739], [8.068, 5.889, 18.686], [2.907, 4.819, 11.902], [3.629, 7.626, 17.533]]}, "notes_on_the_results": {"known_limit": "Where our DFT code holds a lanthanide's 4f shell in the core, it uses pslibrary's PAW files with an added f projector. That projector was set by agreement with VASP, so a repeat in VASP isn't wholly independent. "}, "run_times": ["melt and quench of 2 cells with the learned potential PET-MAD, 64 runs (154 atoms): 2,499 to 5,071 s each on 4 vCPUs (AMD EPYC, Intel Xeon).", "r²SCAN relaxation in our DFT code, 127 runs (154 atoms): 107 to 627 s each on 16 vCPUs (AMD EPYC, Intel Xeon).", "HSE06 single point in our DFT code, 4 runs (154 atoms): 523 to 857 s each on 16 vCPUs (AMD EPYC, Intel Xeon)."]}